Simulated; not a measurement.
{"property": "energy of a planar fault", "host": "Ag", "host_structure": "fcc", "fault": "extrinsic stacking fault on (1 1 1)", "series": ["The extrinsic stacking fault on (1 1 1) in fcc crystals", "Planar faults in fcc Ag"], "definition": "The energy is the excess over the perfect crystal, for each unit of the fault's area.", "method": "r²SCAN, with plane waves and PAW, in a periodic cell of 10 atoms with no vacuum, and one fault in its 24 Å. The stacking defines the structure, so none was searched for. The atoms and the cell relaxed along the normal, keeping the threefold symmetry. The plane waves faded out smoothly about a cutoff of 420 eV, with Gaussian smearing of 0.2 eV, and energies are taken to zero width. It was relaxed on 21×21×3 k-points, and its energy is on 38×38×5. The DFT code's search for lower electronic states ran on each final structure, and included magnetic ones. PBEsol, RPBE and LDA repeated it as single points on r²SCAN's structures, at 330, 330 and 330 eV. The structures were scaled by 0.988 for PBEsol, 1.026 for RPBE and 0.975 for LDA, which brings the pure host to that functional's own volume. There is no spin–orbit coupling, and no vibration or temperature. Neighbours are listed out to 3.54 Å, or to 1.22 times the nearest one's distance if that is more.", "known_errors": "Against measured intrinsic faults in eight fcc metals, three of them from compilations, the median error was 7% (11 mJ/m²) in r²SCAN, 9% in PBEsol and 21% in RPBE. Other stackings weren't checked, nor any hcp metal but Co. Cells half as long again moved 14 faults' energies by 1.2 mJ/m² (0.5%) on average, and at most by 9 (2.5%). A metal's expansion is an estimate, corrected by the finer mesh's stress and a guessed stiffness, and can differ by 0.05 Å from its relaxed structure's.", "fault_energy_mJ_per_m2": {"r2SCAN": 18.9, "PBEsol": 25.7, "RPBE": 13.1, "LDA": 29.7}, "agreement": "The methods agree on the sign. They span 16.6, or 76% of their mean size.", "at_the_fault_r2SCAN": {"energy_for_each_cell_of_the_plane_meV": 8.6, "area_of_that_cell_ang2": 7.3, "on_the_coarser_mesh_mJ_per_m2": 15.4, "expansion_along_the_normal_ang": 0.02, "before_relaxing_mJ_per_m2": 19.1, "layers_by_cubic_or_hexagonal_stacking": "cccchchccc", "nearest_inequivalent_atoms": [{"element": "Ag", "height_ang": -4.75, "stacking": "cubic", "neighbours_ang": "12 Ag at 2.903", "bader_charge_e": 0.0}, {"element": "Ag", "height_ang": -2.37, "stacking": "hexagonal", "neighbours_ang": "12 Ag at 2.905", "bader_charge_e": 0.0}, {"element": "Ag", "height_ang": 0.0, "stacking": "cubic", "neighbours_ang": "12 Ag at 2.905", "bader_charge_e": 0.0}]}, "perfect_crystal_r2SCAN": {"space_group": "Fm-3m (225)", "unstrained_cell_to_which_the_indices_refer": {"a_ang": 4.105, "b_ang": 4.105, "c_ang": 4.105, "alpha": 90.0, "beta": 90.0, "gamma": 90.0}, "bulk_modulus_at_fixed_shape_and_sites_GPa": 103, "atoms": [{"element": "Ag", "neighbours_ang": "12 Ag at 2.903", "bader_charge_e": 0.0}]}, "structure_r2SCAN": {"space_group": "P-3m1 (164)", "cell_ang": [[2.903, 0.0, 0.0], [1.451, 2.514, 0.0], [0.0, 0.0, 23.714]], "atoms_ang": ["Ag 0.000 0.000 -0.006", "Ag 2.903 1.676 2.363", "Ag 1.451 0.838 4.733", "Ag 0.000 0.000 7.103", "Ag 2.903 1.676 9.477", "Ag 0.000 0.000 11.851", "Ag 1.451 0.838 14.225", "Ag 0.000 0.000 16.599", "Ag 2.903 1.676 18.969", "Ag 1.451 0.838 21.338"]}, "run_times": ["r²SCAN relaxation of the perfect crystal, in the DFT code (1 atoms): 11 s on 8 vCPUs (AMD EPYC).", "r²SCAN relaxation of a fault, with single points of it and of the perfect crystal, in the DFT code (10 atoms): 181 s on 16 vCPUs (AMD EPYC).", "PBEsol search for the perfect crystal's volume, in the DFT code (1 atoms): 5 s on 8 vCPUs (AMD EPYC).", "PBEsol single points on r²SCAN's structures, in the DFT code (10 atoms): 192 s on 16 vCPUs (Intel Xeon).", "RPBE search for the perfect crystal's volume, in the DFT code (1 atoms): 6 s on 8 vCPUs (AMD EPYC).", "RPBE single points on r²SCAN's structures, in the DFT code (10 atoms): 216 s on 16 vCPUs (Intel Xeon).", "LDA search for the perfect crystal's volume, in the DFT code (1 atoms): 4 s on 8 vCPUs (AMD EPYC).", "LDA single points on r²SCAN's structures, in the DFT code (10 atoms): 208 s on 16 vCPUs (Intel Xeon)."]}